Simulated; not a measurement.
{"formula": "BaY4Si5O17", "space_group": "P2_1/m", "property": "surface energy and band edges", "of": {"face": "(0 0 1)", "termination": "2 O, with Ba (out of BaO2) at 0.09 Å, 2 O (out of Si2O2) at 1.21 Å, 2 Si (out of Si2O2) at 1.39 Å, Y2O2 at 2.16 Å, 2 O at 2.32 Å, 2 O (out of BaO2) at 2.57 Å and Si at 3.19 Å beneath it as cut"}, "method": {"name": "r²SCAN on a slab", "program": "dft"}, "notes": ["The cut isn't flat, but goes round some atoms.", "The cut breaks 10.9 Y–O (2.21 to 2.31 Å) and 7.3 Ba–O (2.82 to 2.94 Å) bonds per nm², for the two new faces together.", "The slab is bare and stoichiometric. A learned potential (PET-OMat) chose its cut and starting positions, from which r²SCAN relaxed it, with its middle held.", "The remaining notes are on the crystal's structure and ground state.", "The gap in r²SCAN is typically 20 to 30% too narrow, by our tests."], "caution": "Some of these results are doubtful; see the notes after them.", "structure": {"cell": {"a": 5.542, "b": 19.794, "c": 6.881, "beta": 106.65}, "sites": [["Ba", "2e", 0.2433, 0.25, 0.3107], ["Y", "4f", 0.3011, 0.0389, 0.6182], ["Y", "4f", 0.3523, 0.6584, 0.0185], ["Si", "2e", 0.0644, 0.25, 0.7807], ["Si", "4f", 0.1968, 0.0608, 0.0956], ["Si", "4f", 0.2284, 0.6358, 0.4927], ["O", "2a", 0, 0, 0], ["O", "2e", 0.3559, 0.25, 0.9186], ["O", "2e", 0.8665, 0.25, 0.9142], ["O", "4f", 0.0184, 0.1837, 0.6304], ["O", "4f", 0.0437, 0.1284, 0.1151], ["O", "4f", 0.1031, 0.5635, 0.5188], ["O", "4f", 0.3624, 0.6735, 0.703], ["O", "4f", 0.3696, 0.0732, 0.9412], ["O", "4f", 0.3741, 0.0342, 0.3131], ["O", "4f", 0.4194, 0.6295, 0.3516]], "relaxed_in": "r²SCAN", "starting_structure": "a calculated one from the Materials Project", "slab": {"atoms": 162, "thickness_A": 19.8, "surface_cell": {"a": 5.54, "b": 19.79, "gamma": 90.0}}}, "values": {"surface_energy_J_per_m2": null, "ionisation_energy_eV": null, "electron_affinity_eV": null}, "ground_state": {"method": "r²SCAN", "program": "dft", "energy_above_hull_meV_per_atom": 0, "magnetic_order": "none"}, "notes_on_the_results": {"notes": ["More than 3.5 Å below the face, neighbouring atoms move 0.6 Å against each other as the slab relaxes, so it may no longer be a piece of this crystal. So its figures are unreliable, and none is given as a value."], "on_the_method": {"known_error": "None applies, since it gives no value."}}, "run_times": {"this_property": ["The learned potential PET-OMat, first guess at the structure, which DFT may not use (54 atoms): 19 s on 4 vCPUs (AMD EPYC).", "The learned potential PET-OMat, screening and relaxations of candidate slabs, 5 runs: from 4.4 min (at most 128 atoms, 1 face) to 17 min (at most 200 atoms, 6 faces) on 16 vCPUs (AMD EPYC), summing to 50 min.", "r²SCAN relaxation in a fixed cell, 6 runs (cell with vacuum): from 42 s (108 atoms, 3 k-points, 6 steps) to 3.5 min (216 atoms, 6 k-points, 8 steps) on 16 vCPUs (AMD EPYC), summing to 8.7 min.", "r²SCAN single point, 18 runs: from 14 s (54 atoms, 16 k-points) to 23 min (216 atoms, 40 k-points, cell with vacuum) on 16 vCPUs (AMD EPYC), summing to 54 min.", "r²SCAN single point with band energies, 5 runs: from 10 s (54 atoms, 10 k-points, bands at 1 k-point) to 5.2 min (216 atoms, 6 k-points, bands at 17 k-points, cell with vacuum) on 16 vCPUs (AMD EPYC), summing to 12 min.", "HSE06 single point with band energies (54 atoms, 10 k-points, bands at 2 k-points): 31 s on 32 vCPUs (AMD EPYC).", "HSE06 single point, 2 runs (108 atoms, cell with vacuum): 2.3 min (2 k-points) and 2.9 min (4 k-points) on 16 vCPUs (AMD EPYC).", "Together these used 35 vCPU-hours.", "These runs were for 5 cuts of its faces together."]}}